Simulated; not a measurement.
{"title": "Next cycle's ligand exchange, on α-cristobalite SiO₂(101) with 4.9 single silanols per nm²: first HfCl₄ binds at O–H and loses Cl as HCl; then H₂O replaces the grafted group's Cl with OH, releasing HCl (three times); and in this step Hf(NMe₂)₄ binds at the grafted group's O–H and loses NMe₂ as HNMe₂", "sort": "next cycle's ligand exchange", "process": "Steps of this sort occur in a precursor's half-cycle of atomic layer deposition. These molecules and this surface are one of many combinations that were calculated for comparison, and need not be a working process.", "equation": "Hf–O–H* + Hf(NMe₂)₄ → Hf–O–Hf(NMe₂)₃* + HNMe₂", "notation": "A star marks what is bound to the surface. The atoms before a grafted atom count the surface's hydrogens that its ligands have taken, and it may be bonded to more. NMe₂ is dimethylamido.", "surface": "α-cristobalite SiO₂(101) with 4.9 single silanols per nm², carrying the product of O–H* + HfCl₄ → O–HfCl₃* + HCl, and then of O–HfCl₃* + H₂O → O–HfCl₂(OH)* + HCl, and then of O–HfCl₂(OH)* + H₂O → O–HfCl(OH)₂* + HCl, and then of O–HfCl(OH)₂* + H₂O → O–Hf(OH)₃* + HCl. Its Hf atom is bonded to one O and one OH of the face's own", "molecules": ["HfCl₄, hafnium tetrachloride", "H₂O, water", "Hf(NMe₂)₄, tetrakis(dimethylamido)hafnium (TDMAH)", "HNMe₂, dimethylamine"], "series": [{"series": "on α-cristobalite SiO₂(101) with 4.9 single silanols per nm²: first HfCl₄ binds at O–H and loses Cl as HCl; then H₂O replaces the grafted group's Cl with OH, releasing HCl (three times); and in this step M(NMe₂)₄ binds at the grafted group's O–H and loses NMe₂ as HNMe₂", "what_changes": "the central atom M", "here": "Hf"}, {"series": "on α-cristobalite SiO₂(101) with 4.9 single silanols per nm²: first HfCl₄ binds at O–H and loses Cl as HCl; then H₂O replaces the grafted group's Cl with OH, releasing HCl (three times); and in this step HfL₄ binds at the grafted group's O–H and loses L as HL", "what_changes": "the ligand L", "here": "NMe₂"}, {"series": "on α-cristobalite SiO₂(101) with 4.9 single silanols per nm², at a grafted M–OH: Hf(NMe₂)₄ binds at O–H and loses NMe₂ as HNMe₂", "what_changes": "the hydroxide or amide that is grafted beneath", "here": "Hf(OH)₃"}], "method": {"slab": "The slab was cut from the bulk crystal, with two sheets of tetrahedra. Its lowest layers are held at the bulk's places, and their cut bonds are capped with H. Its top was annealed with the learned potential PET-MAD-S 1.6, and r²SCAN+rVV10 then chose among several forms. The cell has r²SCAN+rVV10's own lattice constants. For this record DFT relaxed all but the 40 held atoms of the slab's 118 (HfSi₃₂H₁₈O₆₇), in a periodic cell of 12.86 by 12.86 Å at 99° (1.63 nm²) that is 32.5 Å high.", "dft": "Plane-wave PAW DFT in our DFT code, with a cutoff of 540 eV (around which the plane waves fade out), the Γ point alone, Gaussian smearing of 0.01 eV and a dipole correction. Each gas is one molecule in a box, at the same cutoff. Structures were converged on r²SCAN+rVV10's own forces, to 0.03 eV/Å unless a doubt says otherwise, by our optimiser, in which a learned potential only chooses the next point. Each energy is then a single point with a search for lower electronic states, magnetic ones included. The values in HSE06-D3(BJ), rev-vdW-DF2, RPBE and ωB97M-V are such single points on r²SCAN+rVV10's structures, and not those methods' own minima or saddles. RPBE has no dispersion term, so can put a state that dispersion binds, as it does a large adsorbed molecule, far too high.", "search": "Paths were searched with the potential PET-MAD (PET-MAD-S 1.6, learned from r²SCAN without spin), with D3(BJ) added. From 8 choices of reacting atoms it relaxed 224 poses with the bonds half made, tried to climb from 32 of them to saddles, and drove the bonds from 20 other starts, and found 33 paths, repeats included. The choices were of these sorts: at an OH bonded to one Hf, with that group's own hydrogen; at an OH bonded to one Hf, with the proton of a neighbour, an OH bonded to one Hf. A second learned potential made 191 further searches for saddles and relaxed 200 poses of the adsorbed gas. The path that is given began as the second potential's proposal. 7 of the lowest paths were then tried in DFT. The record gives one that runs downhill from the gas if there is one, and otherwise the lowest, preferring those without side reactions. Each saddle has a negative curvature in DFT, and was followed down on both sides. A lower path, or another reaction altogether, may exist. Any barrier between the gas and the path's start wasn't searched for in DFT.", "zero_point_terms": "They are harmonic, from the vibrations of 16 atoms at and around the reacting bonds, with all the others held. Each is for r²SCAN+rVV10's own states, and needn't suit a method whose value is between others. None is given for a value whose free molecule isn't wholly among those atoms.", "warnings": "The optimiser's points go through the program's interface for dynamics, which can warn of a trajectory's energy whenever the search jumps to an unrelated structure. A real change of electronic state at a given structure shows against its single point, and is then listed as a doubt."}, "known_errors": ["This sort of step missed our check against measurements. Against 4 measured apparent activation energies, of silanes with silica's OH and of water with Al–CH₃, with zero-point terms added, r²SCAN+rVV10 was off by 0.27 eV on average (31% of their mean size), and too low in 2. On the same structures the error was 0.26 eV (30%) in HSE06-D3(BJ), 0.28 eV (33%) in rev-vdW-DF2, 0.48 eV (56%) in RPBE. Of 5 differences over 0.3 eV between those cases, r²SCAN+rVV10 had the right sign in 3, and was off by 0.45 eV (55%) on average. One reference was measured in supercritical CO₂, and one is our slope through two measured rates. No barrier of a metal precursor, or on a nitride, was checked. As a rough test of energies, one molecule's ligand exchanges in r²SCAN+rVV10 released this share of a whole cycle's measured heat, which includes the film's condensation: 72% for Al₂O₃.", "In 97 random steps of this kind, searched with one potential, a second search with twice the tries found a path more than 0.1 eV lower, or one with no barrier, in 16, where barriers averaged 0.9 eV. Three slower ones hadn't ended, and neither search can find a mechanism that wasn't among its routes.", "On our structures, mostly of non-metals, VASP's single points repeated 133 of r²SCAN+rVV10's barriers to 0.008 eV on average (1% of their mean size), and 159 reaction energies to 0.012 eV (1%). A finer k-mesh moved such values by under 0.01 eV on average (under 1%), and by 0.17 eV at most.", "Energies are electronic ones, extrapolated to no smearing, with no zero-point, thermal or entropy terms and no spin–orbit coupling. They hold for this slab and coverage, and the slab's size wasn't varied for this case."], "doubts": ["Some of these results are doubtful; see the notes after them."], "reacting_bonds": {"site_and_mechanism": "at an OH bonded to one Hf, with that group's own hydrogen", "bonds_to_form": ["H113–N121", "Hf119–O111"], "bonds_to_break": ["O111–H113"], "bonds_free_to_break_or_stay": ["Hf119–N121"]}, "outcome": "One saddle was found on the path. The path's largest rise is from the path's end to the products apart.", "values": [{"quantity": "barrier", "definition": "The energy of the saddle less that of the adsorbed complex. The path itself starts 0.15 eV above the latter, and no barrier between those two was calculated.", "eV": {"r²SCAN+rVV10": 0.22, "HSE06-D3(BJ)": 0.24, "rev-vdW-DF2": 0.23, "RPBE": 0.1, "ωB97M-V": 0.24}, "agreement": "The slab's 4 methods with dispersion span 0.02 eV, or 9% of r²SCAN+rVV10's value.", "zero_point_term_to_add_eV": {"r²SCAN+rVV10": -0.1}}, {"quantity": "saddle's energy from the gas", "definition": "The energy of the saddle less that of the reactants apart. It's negative where the saddle lies below the gas's level.", "eV": {"r²SCAN+rVV10": -1.95, "HSE06-D3(BJ)": -1.78, "rev-vdW-DF2": -1.6, "RPBE": 0.17, "ωB97M-V": -1.98}, "agreement": "The slab's 4 methods with dispersion agree on the sign, and span 0.38 eV, or 19% of r²SCAN+rVV10's value. RPBE, without dispersion, has the opposite sign to r²SCAN+rVV10."}, {"quantity": "reverse barrier", "definition": "The energy of the saddle less that of the path's end.", "eV": {"r²SCAN+rVV10": 1.07, "HSE06-D3(BJ)": 1.07, "rev-vdW-DF2": 1.04, "RPBE": 1.02, "ωB97M-V": 1.15}, "agreement": "The slab's 4 methods with dispersion span 0.11 eV, or 10% of r²SCAN+rVV10's value.", "zero_point_term_to_add_eV": {"r²SCAN+rVV10": -0.16}}, {"quantity": "largest rise", "definition": "Each method's own largest rise from one state to a later one, between the reactants and the products, among the states that it calculated. In r²SCAN+rVV10 it's from the path's end to the products apart.", "eV": {"r²SCAN+rVV10": 1.43, "HSE06-D3(BJ)": 1.32, "rev-vdW-DF2": 1.28, "RPBE": 0.36, "ωB97M-V": 1.5}, "agreement": "The slab's 4 methods with dispersion span 0.22 eV, or 15% of r²SCAN+rVV10's value.", "zero_point_term_to_add_eV": {"r²SCAN+rVV10": -0.09}}, {"quantity": "adsorption energy", "definition": "The energy of the adsorbed complex less that of the reactants apart. It's negative where the gas binds, before it reacts. Only places near the reacting sites were searched.", "eV": {"r²SCAN+rVV10": -2.17, "HSE06-D3(BJ)": -2.02, "rev-vdW-DF2": -1.82, "RPBE": 0.07, "ωB97M-V": -2.22}, "agreement": "The slab's 4 methods with dispersion agree on the sign, and span 0.40 eV, or 18% of r²SCAN+rVV10's value. RPBE, without dispersion, has the opposite sign to r²SCAN+rVV10."}, {"quantity": "reaction energy", "definition": "The energy of the products apart less that of the reactants apart. It's negative where the step releases energy. The surface after was relaxed from this path's end, and may not be in its lowest form.", "eV": {"r²SCAN+rVV10": -1.59, "HSE06-D3(BJ)": -1.54, "rev-vdW-DF2": -1.35, "RPBE": -0.49, "ωB97M-V": -1.63}, "agreement": "The slab's 4 methods with dispersion agree on the sign, and span 0.28 eV, or 18% of r²SCAN+rVV10's value. RPBE, without dispersion, has the same sign as r²SCAN+rVV10."}, {"quantity": "reaction energy to the lowest product found", "definition": "The same equation's energy, to the lowest product found, which DFT relaxed from a like state that this or another case had reached on the same face. This case's series take this value. Its route or site, before it relaxed: at an OH on Hf, with the protons on and beside the graft free to move. In it O104 is bonded to H112, Si81 and Hf119; O105 is bonded to Si82 and Hf110; O111 is bonded to H113, Hf110 and Hf119; H112 is bonded to O104; H113 is bonded to O111; O114 is bonded to H116, Hf110 and Hf119; H116 is bonded to O114; O117 is bonded to H118 and Hf110; H118 is bonded to O117; Hf119 is bonded to N130, N148, N139, O114, O111 and O104.", "eV": {"HSE06-D3(BJ)": -2.29, "rev-vdW-DF2": -2.03, "RPBE": -0.93, "ωB97M-V": -2.55}}, {"quantity": "reaction energy before anything leaves", "definition": "The energy of the path's end less that of the reactants apart.", "eV": {"r²SCAN+rVV10": -3.02, "HSE06-D3(BJ)": -2.86, "rev-vdW-DF2": -2.64, "RPBE": -0.85, "ωB97M-V": -3.13}, "agreement": "The slab's 4 methods with dispersion agree on the sign, and span 0.49 eV, or 16% of r²SCAN+rVV10's value. RPBE, without dispersion, has the same sign as r²SCAN+rVV10."}, {"quantity": "desorption energy of what leaves", "definition": "The energy of the products apart less that of the path's end. It includes the surface's relaxation afterwards, and no barrier to it was searched for.", "eV": {"r²SCAN+rVV10": 1.43, "HSE06-D3(BJ)": 1.32, "rev-vdW-DF2": 1.28, "RPBE": 0.36, "ωB97M-V": 1.5}, "agreement": "The slab's 4 methods with dispersion agree on the sign, and span 0.22 eV, or 15% of r²SCAN+rVV10's value. RPBE, without dispersion, has the same sign as r²SCAN+rVV10.", "zero_point_term_to_add_eV": {"r²SCAN+rVV10": -0.09}}], "rate_constants": {"about": "log₁₀ of rates in s⁻¹ over one saddle at one site, by harmonic transition-state theory. Each takes its method's energies, and r²SCAN+rVV10's quantum vibrations of the atoms that the zero-point terms cover, with those under 50 cm⁻¹ raised to that. The spread is that of the methods with dispersion. It isn't the whole error, since tunnelling, other paths, anharmonic motion and the other atoms' entropy are left out. None is given where a barrier is too low for the theory, or from a molecule that the method binds by under 3kT. They haven't been checked against measurements, and aren't rates of growth or etching.", "tables": [{"of": "From the adsorbed complex over the saddle. The molecule can desorb instead, so this doesn't rank gases by how readily they react. The products lie above this saddle, so the whole step can be far slower.", "rates": [{"celsius": 100, "log10_per_second": {"r²SCAN+rVV10": 11.5, "HSE06-D3(BJ)": 11.3, "rev-vdW-DF2": 11.5, "RPBE": null, "ωB97M-V": 11.3}, "spread_in_decades": 0.2}, {"celsius": 200, "log10_per_second": {"r²SCAN+rVV10": 11.9, "HSE06-D3(BJ)": 11.8, "rev-vdW-DF2": 11.9, "RPBE": null, "ωB97M-V": 11.7}, "spread_in_decades": 0.2}, {"celsius": 300, "log10_per_second": {"r²SCAN+rVV10": null, "HSE06-D3(BJ)": 12.1, "rev-vdW-DF2": 12.2, "RPBE": null, "ωB97M-V": 12.0}}, {"celsius": 400, "log10_per_second": {"r²SCAN+rVV10": null, "HSE06-D3(BJ)": null, "rev-vdW-DF2": null, "RPBE": null, "ωB97M-V": 12.2}}]}, {"of": "Backwards from the path's end over the saddle. The molecule can desorb instead, so this doesn't rank gases by how readily they react.", "rates": [{"celsius": 100, "log10_per_second": {"r²SCAN+rVV10": 0.4, "HSE06-D3(BJ)": 0.4, "rev-vdW-DF2": 0.8, "RPBE": 1.1, "ωB97M-V": -0.6}, "spread_in_decades": 1.4}, {"celsius": 200, "log10_per_second": {"r²SCAN+rVV10": 3.1, "HSE06-D3(BJ)": 3.0, "rev-vdW-DF2": 3.4, "RPBE": 3.6, "ωB97M-V": 2.3}, "spread_in_decades": 1.1}, {"celsius": 300, "log10_per_second": {"r²SCAN+rVV10": 4.8, "HSE06-D3(BJ)": 4.8, "rev-vdW-DF2": 5.0, "RPBE": 5.2, "ωB97M-V": 4.1}, "spread_in_decades": 0.9}, {"celsius": 400, "log10_per_second": {"r²SCAN+rVV10": 6.0, "HSE06-D3(BJ)": 6.0, "rev-vdW-DF2": 6.2, "RPBE": 6.4, "ωB97M-V": 5.5}, "spread_in_decades": 0.7}]}]}, "notes": ["In the potential, 4 of the 33 paths that were found reached the product with no saddle.", "In the search for the lowest product the protons around the graft could move. So its bridging O usually keeps an H, with a neighbouring group having lost one instead, and the graft can gain a further bond to the surface. The equation shows neither."], "states": {"about": "All of these are r²SCAN+rVV10's, unless a key names another method. An atom's number is its place in the cell, and a bonded neighbour is any atom within about 1.3 times the sum of the covalent radii, which at a saddle can be a mere contact. Energies count from the surface before the step, with any arriving gas far away. An imaginary wavenumber is from DFT's curvature along a direction that the optimiser's model gave, so its size is a lower limit. Stiff vibrations are the harmonic ones above 1300 cm⁻¹, of the atoms around the reacting bonds alone. A slab's gap and edges are those of the whole thin slab at its k-points, surface states and underside included, so they aren't the material's own. Where a molecule has no bound empty level, its LUMO is a state of its box. The dipole is the whole cell's, and is positive where its positive end is on top.", "in_order": [{"state": "the surface before the step", "is": "a minimum", "lengths_Å": {"O111–H113": 0.96}, "stiff_vibrations_per_cm": [3836], "bonded_neighbours_Å": {"O111": "H113 0.96, Hf110 2.03", "H113": "O111 0.96"}, "bader_charges_e": {"O111": -1.27, "H113": 0.59}, "gap_eV": {"r²SCAN+rVV10": 6.48, "HSE06-D3(BJ)": 7.47}, "band_edges_from_the_vacuum_eV": {"r²SCAN+rVV10": {"highest_filled": -7.73, "lowest_empty": -1.25}, "HSE06-D3(BJ)": {"highest_filled": -8.62, "lowest_empty": -1.15}}, "dipole_e_Å": 0.34}, {"state": "the arriving gas", "is": "a molecule of HfC₈H₂₄N₄", "lengths_Å": {"Hf119–N121": 2.03}, "bonded_neighbours_Å": {"Hf119": "N121 2.03, N139 2.03, N148 2.04, N130 2.04", "N121": "C122 1.44, C120 1.45, Hf119 2.03"}, "bader_charges_e": {"Hf119": 2.4, "N121": -1.27}, "homo_lumo_gap_eV": {"r²SCAN+rVV10": 4.44, "HSE06-D3(BJ)": 4.79}}, {"state": "the adsorbed complex", "is": "a minimum off the path, the lowest that was found with the gas whole, which may lie at another site", "energy_eV": -2.17, "lengths_Å": {"Hf119–N121": 2.27, "Hf119–O111": 2.15, "N121–Hf110": 2.27}, "bonded_neighbours_Å": {"Hf110": "O117 1.93, O114 2.00, O98 2.00, O111 2.11, O104 2.47, N121 2.27", "O111": "H113 0.96, Hf110 2.11, Hf119 2.15", "Hf119": "N130 2.02, N148 2.06, N139 2.12, N121 2.27, O111 2.15, C122 2.84", "N121": "C122 1.47, C120 1.47, Hf119 2.27, Hf110 2.27"}, "bader_charges_e": {"Hf110": 2.72, "O111": -1.31, "Hf119": 2.49, "N121": -1.27, "sum over the atoms from the gas": 0.16}, "gap_eV": {"r²SCAN+rVV10": 3.71, "HSE06-D3(BJ)": 4.48}, "dipole_e_Å": 0.37, "other_bonds_since_the_reactants": "Hf110–N121 formed"}, {"state": "the path's start", "is": "a minimum", "energy_eV": -2.02, "lengths_Å": {"H113–N121": 2.5, "Hf119–O111": 2.31, "O111–H113": 0.97, "Hf119–N121": 2.06}, "other_bonds_since_the_reactants": "Hf110–N139 and O117–Hf119 formed, and Hf119–N139 lengthened by over a fifth"}, {"state": "the saddle", "is": "a saddle", "energy_eV": -1.95, "lengths_Å": {"H113–N121": 1.53, "O111–H113": 1.08, "Hf119–N121": 2.16}, "angles_deg": {"O111–H113–N121": 145, "Hf119–N121–H113": 74, "H113–O111–Hf119": 72, "N121–Hf119–O111": 66}, "imaginary_wavenumber_per_cm": 141, "bonded_neighbours_Å": {"H113": "O111 1.08, Hf119 2.28", "N121": "C122 1.46, C120 1.46, Hf119 2.16"}, "bader_charges_e": {"O111": -1.34, "H113": 0.58, "Hf119": 2.51, "N121": -1.25}, "gap_eV": {"r²SCAN+rVV10": 3.71, "HSE06-D3(BJ)": 4.48}, "dipole_e_Å": 0.47, "other_bonds_since_the_reactants": "Hf110–N139 and O117–Hf119 formed"}, {"state": "the path's end", "is": "a minimum", "energy_eV": -3.02, "lengths_Å": {"H113–N121": 1.02, "Hf119–O111": 2.11, "O111–H113": 2.59, "Hf119–N121": 2.36}, "bonded_neighbours_Å": {"O111": "Hf110 2.00, Hf119 2.11", "H113": "N121 1.02", "Hf119": "N130 2.04, N148 2.08, N139 2.24, N121 2.36, O111 2.11, O117 2.33", "N121": "H113 1.02, C122 1.48, C120 1.48, Hf119 2.36"}, "bader_charges_e": {"O111": -1.33, "H113": 0.39, "Hf119": 2.54, "N121": -1.11}, "gap_eV": {"r²SCAN+rVV10": 3.73, "HSE06-D3(BJ)": 4.49}, "dipole_e_Å": 0.41, "other_bonds_since_the_reactants": "Hf110–N139 and O117–Hf119 formed"}, {"state": "the surface after the step", "is": "a minimum", "lengths_Å": {"Hf119–O111": 1.96}, "bonded_neighbours_Å": {"O111": "Hf119 1.96, Hf110 2.06", "Hf119": "O111 1.96, O117 2.33, N148 2.04, N130 2.04, N139 2.21"}, "bader_charges_e": {"O111": -1.3, "Hf119": 2.48}, "gap_eV": {"r²SCAN+rVV10": 3.24, "HSE06-D3(BJ)": 4.11}, "band_edges_from_the_vacuum_eV": {"r²SCAN+rVV10": {"highest_filled": -4.7, "lowest_empty": -1.46}, "HSE06-D3(BJ)": {"highest_filled": -5.31, "lowest_empty": -1.2}}, "dipole_e_Å": 0.6, "other_bonds_since_the_reactants": "Hf110–N139 and O117–Hf119 formed"}, {"state": "the leaving gas", "is": "a molecule of C₂H₇N", "lengths_Å": {"H113–N121": 1.01}, "bonded_neighbours_Å": {"H113": "N121 1.01", "N121": "H113 1.01, C122 1.45, C120 1.45"}, "bader_charges_e": {"H113": 0.34, "N121": -1.03}, "homo_lumo_gap_eV": {"r²SCAN+rVV10": 5.15, "HSE06-D3(BJ)": 5.6}}]}, "structures": {"about": "Positions in Å of the reacting groups and the atoms that hold them, with the vacuum along +z. The slab is periodic in its plane, so two bonded atoms may be printed a cell apart. The minima and saddles are r²SCAN+rVV10's.", "the path's start": "Hf110 2.83 11.37 15.41; O111 3.37 9.26 15.24; H113 2.64 8.74 14.88; O117 1.65 10.62 16.86; Hf119 3.11 8.91 17.51; C120 2.45 6.28 15.91; N121 2.00 7.31 16.83; C122 0.72 6.94 17.40; H123 2.65 5.33 16.44; H124 1.70 6.06 15.14; H125 3.37 6.57 15.40; H126 -0.05 6.81 16.62; H127 0.37 7.70 18.10; H128 0.78 5.99 17.95; C129 5.70 7.20 17.27; N130 4.88 8.06 18.10; C131 5.54 8.31 19.36; H132 5.87 6.22 17.74; H133 5.24 7.02 16.29; H134 6.70 7.64 17.08; H135 4.95 8.98 19.98; H136 6.54 8.76 19.23; H137 5.69 7.37 19.93; C138 5.73 10.64 16.70; N139 4.33 10.96 16.98; C140 4.28 11.91 18.10; H141 5.81 9.86 15.94; H142 6.25 10.26 17.58; H143 6.29 11.54 16.37; H144 3.25 12.19 18.32; H145 4.70 11.47 19.01; H146 4.85 12.82 17.88; C147 1.50 10.33 19.93; N148 2.27 9.26 19.34; C149 2.33 8.12 20.25; H150 1.42 11.18 19.25; H151 0.48 10.00 20.18; H152 1.95 10.69 20.87; H153 2.89 7.30 19.80; H154 2.83 8.39 21.19; H155 1.33 7.75 20.49", "the saddle": "Hf110 2.82 11.36 15.32; O111 3.45 9.38 15.28; H113 2.67 8.63 15.38; O117 1.51 10.69 16.74; Hf119 2.98 9.11 17.60; C120 2.61 6.36 15.99; N121 2.00 7.65 16.34; C122 0.56 7.50 16.47; H123 2.52 5.63 16.81; H124 2.13 5.93 15.10; H125 3.67 6.49 15.77; H126 0.09 7.22 15.52; H127 0.10 8.43 16.82; H128 0.30 6.72 17.20; C129 5.65 7.58 17.41; N130 4.63 8.12 18.29; C131 5.00 7.94 19.67; H132 5.76 6.49 17.55; H133 5.42 7.76 16.36; H134 6.64 8.03 17.62; H135 4.26 8.38 20.34; H136 5.97 8.41 19.89; H137 5.10 6.87 19.93; C138 5.49 10.96 17.09; N139 4.03 11.11 17.23; C140 3.76 12.08 18.30; H141 5.73 10.18 16.37; H142 5.95 10.68 18.04; H143 5.95 11.90 16.76; H144 2.69 12.28 18.38; H145 4.13 11.73 19.27; H146 4.26 13.04 18.09; C147 0.93 10.13 19.82; N148 1.82 9.15 19.26; C149 1.64 7.85 19.89; H150 1.02 11.08 19.30; H151 -0.12 9.81 19.76; H152 1.15 10.31 20.89; H153 2.27 7.09 19.41; H154 1.91 7.87 20.96; H155 0.60 7.51 19.82", "the path's end": "Hf110 2.80 11.26 15.34; O111 3.70 9.48 15.39; H113 1.79 7.75 15.22; O117 1.37 10.30 16.50; Hf119 3.09 8.97 17.33; C120 2.85 6.12 15.77; N121 2.00 7.28 16.10; C122 0.72 6.83 16.69; H123 3.15 5.62 16.69; H124 2.32 5.41 15.13; H125 3.75 6.46 15.25; H126 0.20 6.15 16.02; H127 0.09 7.70 16.91; H128 0.93 6.32 17.63; C129 5.90 7.63 17.19; N130 4.83 8.15 18.02; C131 5.26 8.23 19.40; H132 6.19 6.61 17.50; H133 5.61 7.59 16.14; H134 6.81 8.25 17.26; H135 4.50 8.71 20.02; H136 6.19 8.81 19.49; H137 5.47 7.23 19.82; C138 5.04 11.40 17.54; N139 3.59 11.14 17.48; C140 2.93 11.96 18.49; H141 5.57 10.76 16.83; H142 5.44 11.19 18.54; H143 5.27 12.45 17.30; H144 1.85 11.85 18.42; H145 3.24 11.68 19.51; H146 3.17 13.03 18.35; C147 0.65 9.34 19.38; N148 1.87 8.67 18.99; C149 2.10 7.54 19.87; H150 0.43 10.17 18.72; H151 -0.21 8.65 19.35; H152 0.71 9.72 20.41; H153 2.96 6.95 19.55; H154 2.27 7.85 20.91; H155 1.22 6.87 19.88"}, "notes_on_the_results": {"doubts": ["By the path's start, Hf110–N139 and O117–Hf119 formed, and Hf119–N139 lengthened by over a fifth too. The equation doesn't show that, and the energies include it.", "Another proposed path, which might be lower, came to nothing in DFT. It reacted in another way first.", "This path's product lies 0.8 eV above the lowest that was found in r²SCAN+rVV10, so the rise to it is this path's alone, and the step's may be far lower."]}, "run_times": ["search for the lowest product with the learned potential PET-MAD and D3(BJ), 5 runs (117 to 155 atoms): 284 to 1,876 s each on 16 vCPUs (AMD EPYC, Intel Xeon).", "first guesses at the step's saddles with the learned potential PET-MAD and D3(BJ), 5 runs (117 to 155 atoms): 249 to 1,057 s each on 16 vCPUs (AMD EPYC, Intel Xeon).", "relaxations with a learned potential, and not DFT, 6 runs (115 to 155 atoms): 28 to 83 s each on one shared H100.", "checks of the proposed structures with the learned potential PET-MAD and D3(BJ), 6 runs (117 to 155 atoms): 30 to 888 s each on 8 vCPUs (AMD EPYC, Intel Xeon).", "r²SCAN+rVV10 relaxation in our DFT code, with the learned potential PET-MAD choosing the steps, 33 runs (112 to 155 atoms): 25 to 540 s each on 16 vCPUs (AMD EPYC, Intel Xeon).", "r²SCAN+rVV10 single point in our DFT code, with a search for lower electronic states, 36 runs (112 to 155 atoms): 40 to 257 s each on 16 vCPUs (AMD EPYC, Intel Xeon).", "r²SCAN+rVV10 relaxation of a molecule in our DFT code, with the learned potential PET-MAD choosing the steps, 4 runs (3 to 10 atoms): 12 to 36 s each on 8 vCPUs (AMD EPYC, Intel Xeon).", "r²SCAN+rVV10 single point of a molecule in our DFT code, with a search for lower electronic states, 4 runs (3 to 10 atoms): 15 to 66 s each on 8 vCPUs (AMD EPYC, Intel Xeon).", "search for the step's paths with the learned potential PET-MAD and D3(BJ) (155 atoms): 7,810 s on 16 vCPUs (AMD EPYC).", "searches for saddles and their ends with a learned potential, and not DFT, 3 runs (155 atoms): 39 to 402 s each on one shared H100.", "turning groups about their bonds, with no energies: 4 s on 4 vCPUs (AMD EPYC).", "r²SCAN+rVV10 relaxation of a molecule in our DFT code, with the learned potential PET-MAD choosing the steps (37 atoms): 97 s on 16 vCPUs (AMD EPYC).", "r²SCAN+rVV10 single point of a molecule in our DFT code, with a search for lower electronic states (37 atoms): 53 s on 16 vCPUs (AMD EPYC).", "r²SCAN+rVV10 search for saddles and their ends in our DFT code, with the learned potential PET-MAD choosing the steps (155 atoms): 6,098 s on 16 vCPUs (AMD EPYC).", "relaxations with the learned potential PET-MAD and D3(BJ), 2 runs (145 atoms): 122 to 403 s each on 16 vCPUs (AMD EPYC, Intel Xeon).", "rev-vdW-DF2 single point in our DFT code, with a search for lower electronic states, 2 runs (118 to 145 atoms): 53 to 73 s each on 16 vCPUs (AMD EPYC).", "RPBE single point in our DFT code, with a search for lower electronic states, 2 runs (118 to 145 atoms): 54 to 63 s each on 16 vCPUs (AMD EPYC, Intel Xeon).", "HSE06-D3(BJ) single point in our DFT code, with a search for lower electronic states (145 atoms): 23 s on one H100.", "ωB97M-V single point in our DFT code, with a search for lower electronic states (145 atoms): 66 s on one H100.", "rev-vdW-DF2 single point of a molecule in our DFT code, with a search for lower electronic states (37 atoms): 39 s on 16 vCPUs (AMD EPYC).", "RPBE single point of a molecule in our DFT code, with a search for lower electronic states (37 atoms): 22 s on 16 vCPUs (AMD EPYC).", "HSE06-D3(BJ) single point of a molecule in our DFT code, with a search for lower electronic states (37 atoms): 14 s on one H200.", "ωB97M-V single point of a molecule in our DFT code, with a search for lower electronic states (37 atoms): 29 s on one H200.", "rev-vdW-DF2 single point of a molecule in our DFT code, with a search for lower electronic states (10 atoms): 20 s on 8 vCPUs (AMD EPYC).", "RPBE single point of a molecule in our DFT code, with a search for lower electronic states (10 atoms): 13 s on 8 vCPUs (AMD EPYC).", "HSE06-D3(BJ) single point of a molecule in our DFT code, with a search for lower electronic states (10 atoms): 24 s on 8 vCPUs (AMD EPYC).", "ωB97M-V single point of a molecule in our DFT code, with a search for lower electronic states (10 atoms): 57 s on 8 vCPUs (AMD EPYC).", "HSE06-D3(BJ) single point in our DFT code, with a search for lower electronic states (118 atoms): 19 s on one H200.", "ωB97M-V single point in our DFT code, with a search for lower electronic states (118 atoms): 27 s on one H200.", "rev-vdW-DF2 single points on 4 structures in our DFT code, with a search for lower electronic states (155 atoms): 329 s on 16 vCPUs (AMD EPYC).", "RPBE single points on 4 structures in our DFT code, with a search for lower electronic states (155 atoms): 304 s on 16 vCPUs (AMD EPYC).", "HSE06-D3(BJ) single points on 4 structures in our DFT code, with a search for lower electronic states (155 atoms): 64 s on one H200.", "ωB97M-V single points on 4 structures in our DFT code, with a search for lower electronic states (155 atoms): 269 s on one H200.", "r²SCAN+rVV10 force constants by finite differences in our DFT code, 6 runs (37 to 155 atoms): 214 to 1,911 s each on 16 vCPUs (AMD EPYC).", "r²SCAN+rVV10 force constants by finite differences in our DFT code (10 atoms): 162 s on 8 vCPUs (AMD EPYC)."]}